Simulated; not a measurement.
{"formula": "GdNi3", "space_group": "R-3m", "property": "optical response and colour of a metal", "method": {"name": "r²SCAN", "program": "dft", "known_error": "In our tests on 21 metals, its reflectance near 633 nm missed the measured one by 4 percentage points in the median, but by 19 to 28 in copper, TiN and AuAl₂, and in an earlier test by 38 in VN."}, "notes": ["The spectrum is that of independent particles, without local fields or spin–orbit coupling. The free electrons' damping isn't calculated, but taken as 0.1 eV. The transitions between bands are smeared by 0.1 eV, and their lifetimes, which would smooth peaks and dips, are left out.", "A reflectance is a flat surface's at normal incidence, and the colour is that of its mirror reflection in daylight. They and ε are means over polarisations. The film is free-standing and has that mean ε, and the sunlight is AM1.5G. The sphere is far smaller than the wavelength, and a value for a range is a mean over photon energy.", "These are the figures of the magnetic order that is given, and can change much with that order. The plasma energy and colour can be far off if the moments are false. r²SCAN misplaces the f levels of Gd, so the transitions from or to them are unreliable.", "The lowest plasmon is taken as the first energy at which ε₁ rises through zero with an ε₂ under 2, or under 5 if that zero is sharp. The strongest peak of energy loss can lie far higher. Over 8 eV ε₁ often grazes zero, so the plasmon can be many eV wide, and another zero could have counted. Its energy hasn't been tested against measurement.", "The remaining notes are on the crystal's structure and ground state.", "r²SCAN can give a metal moments that are too large, or that the real one lacks, and can choose the wrong order."], "values": {"unscreened_plasma_energy_of_free_electrons_eV": 2.78, "least_unscreened_plasma_energy_over_polarisations_eV": 2.55, "polarisation_of_plasmon_and_onset": "across c", "lowest_plasmon_eV": 11.03, "interband_onset_eV": null, "reflectance_percent": {"450 nm": 56, "550 nm": 60, "633 nm": 63, "650 nm": 63}, "permittivity_at_633_nm": {"ε1": -6.1, "ε2": 26}, "interband_ε2": {"0.5 eV": 77, "0.75 eV": 59, "1 eV": 49, "1.25 eV": 38, "1.5 eV": 34, "2 eV": 25, "3 eV": 13, "5 eV": 7.5}, "plasmonic_quality_−ε1/ε2_at_633_nm": 0.23, "colour_CIELAB": {"L*": 82, "a*": 0, "b*": 4, "C*": 4}, "sunlight_absorbed_by_an_opaque_piece_percent": 37, "daylight_through_a_10_nm_film_percent": 20, "width_of_hyperbolic_range_eV": 0.0, "absorption_of_a_small_sphere_in_water_um2_per_um3": {"400 to 700 nm": 15, "700 to 1350 nm": 3.9}, "mean_interband_ε2_from_800_to_2500_nm": 50}, "structure": {"cell": {"a": 4.949, "c": 24.212}, "sites": [["Gd", "3a", 0, 0, 0], ["Gd", "6c", 0, 0, 0.1384], ["Ni", "3b", 0, 0, 0.5], ["Ni", "6c", 0, 0, 0.3331], ["Ni", "18h", 0.1663, 0.8337, 0.2524]], "relaxed_in": "r²SCAN", "starting_structure": "a measured one from the Crystallography Open Database"}, "ground_state": {"method": "r²SCAN", "program": "dft", "energy_above_hull_meV_per_atom": 0, "magnetic_order": "ferrimagnetic"}, "notes_on_the_results": {"notes": ["The free electrons' plasma energy is 2.78 eV (2.9 across c and 2.5 along c). The plasmon is given for light polarised across c, where the crystal conducts best. That polarisation's ε₁ first rises through zero at 0.58 eV, but with an ε₂ of 64 that is too damped to count as a plasmon. The lowest zero that is sharp, or has little loss, is the plasmon at 11.03 eV.", "For light polarised across c, the ε₂ of the transitions between bands is already over 1 at 0.3 eV, the lowest energy that is looked at, so no onset is given. A clear window, in which it stays under 1 just above the plasmon, is looked for only where the plasmon lies under 5 eV.", "At 633 nm, depending on the polarisation, it reflects 62% across c and 64% along c, a contrast of 2 points.", "The absorption of a small sphere of it in water has no strong, clear peak between 0.5 and 5 eV, but rises to 71 μm² per μm³ by 5 eV. The sphere's plasmon needs ε₁ near −3.5 and a small ε₂.", "From 0.59 eV to 1.54 eV, ε₁ is negative for one polarisation and positive for another, and that is the widest of several such stretches. But to count as hyperbolic it has to be larger in size than ε₂ in both, and no such range is 0.05 eV wide. Within that stretch it comes nearest at 1.20 eV, where ε is 6.9 + 39i across c and −18 + 42i along c."]}, "run_times": {"this_property": ["r²SCAN single point with independent-particle optics (12 atoms, 500 k-points, 134 empty bands, k·p interpolation between the k-points, spin-polarised): 68 min on 16 vCPUs (AMD EPYC)."]}}